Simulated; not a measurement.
{"formula": "Co2FeF6", "space_group": "C2/m", "property": "band gap and magnetic moments under pressure", "method": {"name": "r²SCAN+U (U = 2.3 eV on Co and 2.5 eV on Fe), from cells of slightly less and more volume with the shape and atoms relaxed, at 0 K", "program": "dft", "known_error": "In our tests of r²SCAN on nine mostly stiff crystals without moments, the gap's dE/d ln V was on average 1.0 eV from the measured one and its dE/dP 7 meV per GPa, though a soft crystal's error per GPa can be many times that, and those tests say nothing of a magnet's slopes."}, "notes": ["The remaining notes are on the crystal's structure and ground state.", "In our tests on five chlorides and bromides, the gap in r²SCAN with a U was up to 1.5 eV too narrow. We have tested no fluoride, whose gap may be several eV too narrow.", "r²SCAN+U can choose the wrong magnetic order, or give one to a crystal that really has none.", "With a U, an order of the d orbitals can distort a crystal far more than it really does."], "caution": "Some of these results are doubtful; see the notes after them.", "values": {"gap_slope_with_pressure_meV_per_GPa": -30.5, "gap_slope_with_log_volume_eV": 2.92, "least_direct_gap_slope_with_log_volume_eV": null, "log_moment_slope_with_log_volume": 0.05, "hydrostatic_bulk_modulus_GPa": 95.7}, "structure": {"cell": {"a": 5.183, "b": 9.129, "c": 4.455, "beta": 90.89}, "sites": [["Co", "4g", 0, 0.3331, 0], ["Fe", "2c", 0, 0, 0.5], ["F", "4i", 0.3282, 0, 0.7591], ["F", "8j", 0.1704, 0.1679, 0.239]], "relaxed_in": "r²SCAN+U (U = 2.3 eV on Co and 2.5 eV on Fe)", "starting_structure": "a calculated one from the Alexandria database"}, "ground_state": {"method": "r²SCAN+U", "program": "dft", "energy_above_hull_meV_per_atom": 31, "band_gap_eV": 2.59, "magnetic_order": "ferrimagnetic"}, "notes_on_the_results": {"notes": ["With 2% less and more volume (steps of 0.02 in ln V), and the shape and atoms relaxed, in the same magnetic order, the pressure changes by +1.97 and −1.86 GPa, which is a bulk modulus of 95.7 GPa. Each 1% of volume changes a by 0.12%, b by 0.15% and c by 0.74%, and the angles too.", "The r²SCAN+U gap changes by −54 meV when squeezed and by +62 meV when stretched, so dE/d ln V is 2.92 eV and dE/dP is −30.5 meV per GPa.", "The least direct gap changes by +15 meV when squeezed and by −5 meV when stretched. Those make no single slope. The squeezed side alone gives a dE/d ln V of −0.75 eV and the stretched side −0.27, and neither counts as a result.", "The integral of the spin density's size, which is 1.08 μB per atom, changes by −0.10% when squeezed and by +0.10% when stretched, so d ln m/d ln V is 0.05. The net moment doesn't change.", "The remaining notes are on the crystal's structure and ground state.", "The crystal's relaxation began in space group P-31m with 9 atoms in the primitive cell, and didn't keep that symmetry.", "Another structure of this formula, one built by analogy with a form of Ag₂FeF₆, in space group P4_2/mnm, lies 29 meV per atom below the crystal."]}, "run_times": {"this_property": ["r²SCAN+U relaxation in a fixed cell, 9 runs (9 atoms, 336 k-points, spin-polarised): from 15 s (1 step) to 90 s (4 steps) on 16 vCPUs, summing to 6.6 min.", "r²SCAN+U single point with band energies, 3 runs (9 atoms, 336 k-points, spin-polarised): from 18 s to 25 s (both of those: bands at 80 k-points) on 16 vCPUs (Intel Xeon), summing to 66 s.", "Together these used 2.0 vCPU-hours."]}}